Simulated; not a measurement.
{"formula": "Rb6O2Se", "space_group": "P31m", "property": "lattice thermal conductivity", "of": {"temperature_K": 300}, "method": {"name": "the phonons' Boltzmann equation with three-phonon, four-phonon and isotope scattering, and wave-like tunnelling between branches, on forces from r²SCAN+rVV10", "program": "The DFT code, phono3py 4.13 and FourPhonon 1.3, with our own scripts for the force constants", "known_error": "In our test of r²SCAN near 300 K on 7 crystals with such strongly damped phonons, it was typically a factor of 1.4 from the measured value, and mostly too low."}, "notes": ["The crystal is taken as perfectly ordered, and any mixing of its elements on one kind of site, as in a solid solution, would usually lower the conductivity, and greatly if their masses differ widely.", "The conductivity is a mean over directions, for the perfect lattice as it is at 0 K, whether or not that survives to this temperature.", "The force constants were fitted to the forces in 158 randomly displaced supercells, with Born charges found by perturbation theory with r²SCAN.", "The strongest bonds set the cubic forces' share, which says little of a loosely held atom.", "The carriers' medians are weighted by the heat that each mode carries, and that of the free path needn't be the product of the other two. These medians follow whichever modes still carry the heat, so more scattering can raise them.", "The carriers' speed along a direction is only its part that way, and the figures that name no direction are of the mean.", "Branches are counted from the lowest at each wavevector.", "The phonons' mesh has 1,053 wavevectors, and a listed mode's share of the heat is that of all its equivalent wavevectors together. The modes nearest Γ also stand for the longer waves that the mesh misses, so their shares, and those of the lowest frequencies, depend on the mesh.", "Tunnelling between branches is in the conductivity, and is left out of the shares of the heat and of the medians.", "An element's sites are numbered in the order in which the structure lists them.", "Wavevectors q are in the reciprocal axes of the conventional cell.", "The remaining notes are on the crystal's structure and ground state.", "The gap in r²SCAN+rVV10 is typically 20 to 30% too narrow, by our tests."], "caution": "Some of these results are doubtful; see the notes after them.", "structure": {"cell": {"a": 7.327, "c": 5.838}, "sites": [["Rb", "3c", 0.2962, 0, 0], ["Rb", "3c", 0.5453, 0, 0.4549], ["O", "2b", "1/3", "2/3", 0.1616], ["Se", "1a", 0, 0, 0.5098]], "relaxed_in": "r²SCAN+rVV10", "starting_structure": "a calculated one, made by putting other elements into a structure from the Materials Project or the Crystallography Open Database and relaxing it with the learned potential PET-OMat"}, "values": {"conductivity_W_per_m_K": 0.73, "conductivity_by_axis_W_per_m_K": {"a": 0.88, "b": 0.88, "c": 0.43}, "isotopically_pure_conductivity_W_per_m_K": 0.73, "conductivity_in_100_nm_grains_W_per_m_K": 0.62, "conductivity_by_axis_within_one_100_nm_grain_W_per_m_K": {"a": 0.74, "b": 0.74, "c": 0.36}, "frequency_below_which_heat_is_carried_in_100_nm_grains_cm-1": {"50%": 28, "90%": 85}, "percent_of_heat_by_the_lowest_three_branches_in_100_nm_grains": 72, "lattice_thermal_diffusivity_mm2_per_s": 0.55, "isochoric_heat_capacity_MJ_per_m3_K": 1.33, "heat_carriers": {"median_free_path_nm": 15, "median_speed_km_per_s": 1.4, "median_lifetime_ps": 8.4, "percent_of_heat_capacity_that_carries_half_the_heat": 0.85}, "heat_carriers_along_the_best_direction": {"median_speed_km_per_s": 1.1, "median_lifetime_ps": 8.4, "percent_of_heat_capacity_that_carries_half_the_heat": 0.52}, "heat_carriers_along_the_worst_direction": {"median_speed_km_per_s": 0.96, "median_lifetime_ps": 8.4, "percent_of_heat_capacity_that_carries_half_the_heat": 0.47}, "frequency_below_which_heat_is_carried_cm-1": {"50%": 25, "90%": 77}, "percent_of_heat_by_frequency_cm-1": {"0 to 20": 43, "20 to 40": 33, "40 to 60": 9, "60 to 80": 6, "80 to 100": 4, "100 to 120": 1, "over 120": 4}, "percent_of_heat_by_branch": {"1": 20, "2": 30, "3": 27, "4": 2, "5": 2, "6": 2, "7 to 27": 16}, "modes_that_carry_the_most_heat": [{"branch": 3, "at": "q = (1/9, 0, 0)", "equivalent_wavevectors": 6, "frequency_cm-1": 17, "speed_km_per_s": 2.8, "lifetime_ps": 28, "percent_of_heat": 6.5}, {"branch": 3, "at": "q = (1/9, 0, 1/13)", "equivalent_wavevectors": 12, "frequency_cm-1": 19, "speed_km_per_s": 2.6, "lifetime_ps": 15, "percent_of_heat": 5.1}, {"branch": 2, "at": "q = (1/9, 0, 0)", "equivalent_wavevectors": 6, "frequency_cm-1": 10, "speed_km_per_s": 1.7, "lifetime_ps": 55, "percent_of_heat": 4.7}, {"branch": 2, "at": "q = (1/9, 0, 1/13)", "equivalent_wavevectors": 12, "frequency_cm-1": 11, "speed_km_per_s": 1.6, "lifetime_ps": 36, "percent_of_heat": 4.5}, {"branch": 1, "at": "q = (1/9, 0, 0)", "equivalent_wavevectors": 6, "frequency_cm-1": 8, "speed_km_per_s": 1.4, "lifetime_ps": 62, "percent_of_heat": 3.6}, {"branch": 1, "at": "q = (1/9, 0, 1/13)", "equivalent_wavevectors": 12, "frequency_cm-1": 9, "speed_km_per_s": 1.2, "lifetime_ps": 29, "percent_of_heat": 2.1}, {"branch": 3, "at": "q = (1/9, 0, 2/13)", "equivalent_wavevectors": 12, "frequency_cm-1": 25, "speed_km_per_s": 2.2, "lifetime_ps": 8.4, "percent_of_heat": 1.5}, {"branch": 2, "at": "q = (1/9, 0, 2/13)", "equivalent_wavevectors": 12, "frequency_cm-1": 15, "speed_km_per_s": 1.4, "lifetime_ps": 19, "percent_of_heat": 1.5}], "heat_capacity_weighted_anharmonic_linewidth_percent_of_frequency": 7.3, "cubic_forces_at_classical_thermal_displacements_percent_of_harmonic": 27, "four_phonon_percent_of_heat_carrying_phonons_scattering": 13, "tunnelling_percent_of_conductivity": 24}, "ground_state": {"method": "r²SCAN+rVV10", "program": "dft", "energy_above_hull_meV_per_atom": 33, "magnetic_order": "none"}, "notes_on_the_results": {"notes": ["The conductivity would be 11% higher without four-phonon scattering, and unchanged in the relaxation-time approximation.", "Our own correction for the longest sound waves, which phono3py's mesh samples poorly, gives 10% of the conductivity.", "The grains' walls are taken to scatter every phonon. The conductivity in grains includes 0.17 W/(m K) of tunnelling, which was calculated again with the walls' scattering added to the modes' widths. The values by axis within one grain include tunnelling.", "Tunnelling isn't calculated again for the mean values without four-phonon scattering and with one isotope of each element, but is held at 0.17 W/(m K).", "By the fitted force constants, the lowest optical mode at Γ is 55 cm⁻¹, moving the atoms mostly perpendicular to c, with 88% of its kinetic energy on Rb (56% on Rb1 and 32% on Rb2) and 12% on O; and the lowest mode of the waves that double the cell, at L, is 20 cm⁻¹, with 77% of its kinetic energy on Rb (50% on Rb2 and 27% on Rb1) and 16% on Se. Under 40 cm⁻¹ the fit can be off by tens of cm⁻¹, and can hide a weak instability. A mode can be low because its atoms are heavy, so these shares needn't show which atom is held most loosely.", "At 300 K its phonons are strongly damped. Heat then also shifts their frequencies, which is left out, and can change the value by a third or more.", "A separate calculation of its harmonic spectrum, by frozen waves, found no imaginary mode at its own wavevectors.", "The remaining notes are on the crystal's structure and ground state.", "The crystal's relaxation moved far from the starting structure."]}, "run_times": {"this_property": ["Drawing of randomly displaced supercells: 1 s on 4 vCPUs (AMD EPYC).", "r²SCAN+rVV10 single point, 156 runs: from 4 s (27 atoms, 9 k-points) to 30 s (45 atoms, 12 k-points) on 16 vCPUs, summing to 21 min.", "r²SCAN+rVV10 single point, 6 runs (27 atoms, 2×2×2 k-mesh): 9 to 10 s each on 4 vCPUs (AMD EPYC), summing to 58 s.", "r²SCAN DFPT permittivity and Born charges with their ground state (9 atoms, 80 k-points, further k-points of its own for the field's response): 9 s on 16 vCPUs (AMD EPYC).", "phono3py and FourPhonon, phonon Boltzmann transport with three-phonon scattering and randomly sampled four-phonon processes, after a fit of force constants to given forces (9 atoms, 1,053 three-phonon q-points): 4.9 min on 16 vCPUs (AMD EPYC).", "Together these used 7.1 vCPU-hours."]}}